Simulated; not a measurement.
{"property": "hyperfine couplings of a paramagnetic defect, as ESR and ENDOR would see them", "host": "β-Si₃N₄", "formula": "Si3N4", "defect": "Ge on a site of Si next to Hf on a site of Si", "symbol": "Ge_Si–Hf_Si", "charge": -1, "spin_S": "1/2", "method": "Every coupling is calculated by DFT, and not measured, in the plane-wave PAW program VASP 6.6.1 (a patched build), with the tensors as in Szász, Hornos, Marsman and Gali (Phys. Rev. B 88, 075202). Each is under its method's name: the screened hybrid HSE06; DD-PBE0, an unscreened hybrid with a share of 1/ε∞ = 0.248 of exact exchange (with ε∞ from r²SCAN in our DFT code); the meta-GGA r²SCAN; or the GGA PBEsol. With less exact exchange a trapped carrier tends to spread further. The cell has 168 sites, on r²SCAN's lattice from our DFT code, with the Γ point alone, a cutoff of 400 eV and the PAW files Ge_d_GW, Hf_sv, N and Si_GW. The starting structure and the spin came from an earlier search over sites, shapes and spins, in r²SCAN and HSE06 in our DFT code. HSE06 relaxed it at that spin, aiming at forces under 0.05 eV/Å. Each method was then made self-consistent at that one structure and spin, from HSE06's orbitals. The contact term includes VASP's perturbative term for the core's polarisation at N, which VASP finds with a GGA's potential in every method. It leaves out the frozen core's polarisation at Ge, Hf and Si. No quadrupole coupling is given for Hf, as the field gradient there depends too much on the PAW file or on spin–orbit coupling. The calculation is scalar-relativistic, with no spin–orbit coupling, and so has no g shift and no orbital term. It has no vibrations either. Nuclear spins, moments and abundances are from EasySpin's table, after Stone (IAEA INDC(NDS)-0658 and 0650).", "lab_check": "Couplings of a host's own d metal, or of a guest like it, with spin in its d shell are hardly checked, and may be as poor as those of other transition metals. For transition-metal guests' own nuclei, the method missed its check against 28 measured couplings: HSE06's median error in a coupling's size was 39%, with 8 within 30%. DD-PBE0's was 39%, r²SCAN's 51% and PBEsol's 48%. Even the 16 d³ and d⁵ ions of V to Fe, which have little orbital moment, were all too small in size in HSE06, by 30 to 57%. The 5 d⁷ and d⁸ ions of Co, Ni and Cu, whose orbital term is left out, were all too large, by 15 to 216%. For nuclei other than transition-metal guests' own, the method passed its check against 73 measured couplings of 45 centres: HSE06's median error in a coupling's size was 7%, with 65 within 30%. DD-PBE0's was 7%, r²SCAN's 10% and PBEsol's 19%. HSE06's median error in 16 measured quadrupole couplings' sizes was 8%, and 58 of 71 centres had the point group of their source's model. Signs weren't checked, and many of the measured values were read from abstracts or from others' tables. Another 8 measured centres have no finished calculation.", "known_error": "In tests in HSE06 on a few centres, the largest coupling of the atom with the most spin changed by up to 7% in a cell twice as large (5 centres, in SiC, AlN, Si₃N₄ and HfO₂), by up to 3% with a higher cutoff and finer grids (9 centres), and by under 1% when relaxed further (10). In the first two of those tests, weaker couplings changed by up to 11% and 6%. All of those were at the Γ point. For five more centres in smaller cells of InGaZnO₄, In₂O₃ and ZnO, three of them at a mean-value point, the higher cutoff and finer grids changed none by over 4%. In narrower gaps the spin reaches further, and the errors are larger: for Se⁺ in Si, in PBEsol, 512 sites on a mesh changed the nearest Si's coupling by about 20%, and a weaker one by over a factor of two. Each PAW file was tested on a few small radicals or free ions, against all-electron X2C in PySCF in the same functional, with the coupling's operator by our own code. Each isotope below has VASP's error in a for the worst test with s-like spin, and for the worst with pure p or d spin, whose a comes from polarisation alone, where there was such a test. Those errors are percentages of the all-electron HSE06 value, and a positive one lies on the side away from zero. With p or d spin, much of r²SCAN's and PBEsol's difference from HSE06 in a is this error in the core's treatment, so b and the atoms' spins compare the functionals more fairly. The field gradients weren't tested in that way. Quadrupole couplings of B, Zn, Ga, Ge and In may be somewhat off. Searching 61 defects again, with three times the random moves, found a lower state at 7 of their 183 stable charges (4%).", "definitions": "Couplings are for H = S·A·I, with the state's whole spin S, and include the sign of the isotope's magnetic moment. The isotropic part a is the contact term. The axial part b is half of the dipolar principal value of largest size, so an axial tensor has a + 2b along its axis and a − b across it. At g = 2, 28.0 MHz splits a line by 1 mT. Vzz is the electric field gradient's principal value of largest size, and η is |Vxx − Vyy|/|Vzz|. In the methods other than HSE06, b and Vzz are from the principal values whose axes lie nearest to HSE06's. An atom's spin is the net spin, in electrons, of all the space that is nearer to it than to any other atom, so a vacancy's is shared among its neighbours. The parts by angular momentum are those within its PAW sphere, which misses much of a diffuse orbital and can take in some of a neighbour's. Places are in Å from the defect's middle. They and the axes are in the Cartesian frame of the primitive cell below. A small v is a vacancy.", "notes": ["In the search this charge was never the lowest, at any Fermi level in the gap, so it would be seen only out of equilibrium, as after light or irradiation.", "Spin lies in the d shell of Hf. Except in high-spin d⁵ and octahedral d³, the missing orbital term can change its couplings by up to a factor of three, or even their sign."], "structure_in_HSE06": {"in_words": "One Ge lies on a 4-fold site of Si, with 4 N at 1.79 to 1.83 Å. One Hf lies 0.35 Å from a 4-fold site of Si, with 5 N at 2.00 to 2.66 Å. Those two atoms are 3.33 Å apart.", "atoms_as_element_x_y_z_spin": ["Ge -1.20 -0.89 0.73 0.00", "Hf 1.20 0.89 -0.73 0.38", "N -0.45 -0.36 -0.81 0.02", "N -1.46 -2.69 0.75 0.00", "N -2.89 -0.18 0.74 0.00", "N -0.39 -0.41 2.30 0.00", "N 0.95 1.72 -2.53 0.04", "N 0.92 1.70 1.08 0.04", "N 2.59 -0.58 -0.72 0.02"]}, "spin_on_all_atoms_by_element": {"HSE06": {"Ge": 0.0, "Hf": 0.38, "N": 0.3, "Si": 0.32}, "DD-PBE0": {"Ge": 0.0, "Hf": 0.38, "N": 0.3, "Si": 0.32}, "r²SCAN": {"Ge": 0.0, "Hf": 0.36, "N": 0.31, "Si": 0.33}, "PBEsol": {"Ge": 0.0, "Hf": 0.34, "N": 0.32, "Si": 0.34}}, "isotopes": {"¹⁷⁷Hf": {"I": "7/2", "γ/2π_MHz/T": 1.728, "Q_barn": 3.37, "natural_abundance_percent": 18.6, "tests_on_radicals": {"with pure d spin": "none", "with s-like spin": {"all_electron_a_in_HSE06_MHz": 511, "VASP's_error_percent": {"HSE06": 10, "r²SCAN": 10, "PBEsol": 12}}, "VASP's_error_in_b_in_HSE06_percent": -7}}, "⁷³Ge": {"I": "9/2", "γ/2π_MHz/T": -1.49, "Q_barn": -0.19, "natural_abundance_percent": 7.73, "tests_on_radicals": {"with s-like spin": {"all_electron_a_in_HSE06_MHz": -209, "VASP's_error_percent": {"HSE06": -3, "r²SCAN": -4, "PBEsol": 0}}, "with pure p spin": {"all_electron_a_in_HSE06_MHz": -60.2, "VASP's_error_percent": {"HSE06": -12, "r²SCAN": -18, "PBEsol": 1}}, "VASP's_error_in_b_in_HSE06_percent": -1}}, "²⁹Si": {"I": "1/2", "γ/2π_MHz/T": -8.465, "natural_abundance_percent": 4.6832, "tests_on_radicals": {"with s-like spin": {"all_electron_a_in_HSE06_MHz": -416, "VASP's_error_percent": {"HSE06": 1, "r²SCAN": -5, "PBEsol": 2}}, "with pure p spin": {"all_electron_a_in_HSE06_MHz": -145, "VASP's_error_percent": {"HSE06": 3, "r²SCAN": -15, "PBEsol": 8}}, "VASP's_error_in_b_in_HSE06_percent": -1}}, "¹⁴N": {"I": "1", "γ/2π_MHz/T": 3.078, "Q_barn": 0.02044, "natural_abundance_percent": 99.632, "tests_on_radicals": {"with s-like spin": {"all_electron_a_in_HSE06_MHz": 127, "VASP's_error_percent": {"HSE06": 2, "r²SCAN": 13, "PBEsol": 5}}, "with pure p spin": {"all_electron_a_in_HSE06_MHz": 26.2, "VASP's_error_percent": {"HSE06": 6, "r²SCAN": 67, "PBEsol": 22}}, "VASP's_error_in_b_in_HSE06_percent": 3}}}, "about_the_shells": "No symmetry was imposed on the runs. The approximate point group has those of the crystal's operations that keep the nearby atoms within 0.07 Å (0.2 Å in a flexible network, if its bonds match), and the main spins and their couplings within 15%, in HSE06 or on a mesh if one was run. Spins and tensors are averaged over it, since the supercell and its k-point often have less symmetry than the defect. Where they split like nuclei by more than that, the group found is too low. A shell is the nuclei of one element that lie about as far from the defect's middle and whose principal values match within about 5% of the largest, by symmetry or by chance. Its values are their mean, and its place, neighbours and axis are those of one of them. Only the defect's own atoms, those with the most spin and the most strongly coupled are given, and none that lies nearly as close to the defect's image in the next cell. The values are for one frozen structure, whose spin can be gathered on fewer atoms than ESR finds. A real centre that hops or tunnels between like distortions shows their average, and one on another of the host's sites may differ.", "approximate_point_group": "C1", "shells": [{"nucleus": "¹⁷⁷Hf", "count": 1, "role": "the defect's own and the one with the most spin in HSE06", "place_Å": "1.20 0.89 -0.73", "neighbours": "5 N at 2.00 to 2.66 Å", "spin_on_each_atom": {"HSE06": 0.377, "DD-PBE0": 0.376, "r²SCAN": 0.364, "PBEsol": 0.338}, "spin_in_its_sphere_in_HSE06": {"s": 0.003, "p": 0.008, "d": 0.291}, "isotropic_a_MHz": {"HSE06": 36.1, "DD-PBE0": 37.3, "r²SCAN": 38.0}, "axial_b_MHz": {"HSE06": 16.0, "DD-PBE0": 16.2, "r²SCAN": 14.4, "PBEsol": 15.6}, "principal_values_in_HSE06_MHz": [68.1, 20.9, 19.3], "axis_of_b_in_HSE06": "-0.03 1.00 0.02"}, {"nucleus": "⁷³Ge", "count": 1, "role": "the defect's own", "place_Å": "-1.20 -0.89 0.73", "from_the_nearest_atom_with_the_most_spin_Å": 3.33, "neighbours": "4 N at 1.79 to 1.83 Å", "spin_on_each_atom": {"HSE06": 0.002, "DD-PBE0": 0.002, "r²SCAN": 0.002, "PBEsol": 0.003}, "spin_in_its_sphere_in_HSE06": {"p": 0.001, "d": 0.001}, "isotropic_a_MHz": {"HSE06": -0.01, "DD-PBE0": 0.0, "r²SCAN": -0.1, "PBEsol": -1.04}, "axial_b_MHz": {"HSE06": -0.11, "DD-PBE0": -0.11, "r²SCAN": -0.13, "PBEsol": -0.16}, "principal_values_in_HSE06_MHz": [-0.24, 0.12, 0.08], "axis_of_b_in_HSE06": "0.94 -0.01 0.34", "quadrupole_coupling_eQVzz/h_MHz": {"HSE06": 21.1, "DD-PBE0": 21.2, "r²SCAN": 20.0, "PBEsol": 18.6}, "η_in_HSE06": 0.72}, {"nucleus": "²⁹Si", "count": 1, "place_Å": "-1.69 4.47 -0.72", "from_the_nearest_atom_with_the_most_spin_Å": 4.61, "neighbours": "4 N at 1.72 to 1.74 Å", "spin_on_each_atom": {"HSE06": 0.02, "DD-PBE0": 0.02, "r²SCAN": 0.021, "PBEsol": 0.021}, "spin_in_its_sphere_in_HSE06": {"s": 0.007, "p": 0.01, "d": 0.002}, "isotropic_a_MHz": {"HSE06": -65.9, "DD-PBE0": -65.9, "r²SCAN": -73.3, "PBEsol": -74.2}, "axial_b_MHz": {"HSE06": -3.77, "DD-PBE0": -3.79, "r²SCAN": -4.02, "PBEsol": -3.69}, "principal_values_in_HSE06_MHz": [-73.5, -62.3, -62.0], "axis_of_b_in_HSE06": "0.98 -0.20 0.00"}, {"nucleus": "²⁹Si", "count": 1, "place_Å": "0.95 0.63 -3.77", "from_the_nearest_atom_with_the_most_spin_Å": 3.06, "neighbours": "4 N at 1.65 to 1.75 Å", "spin_on_each_atom": {"HSE06": 0.014, "DD-PBE0": 0.014, "r²SCAN": 0.015, "PBEsol": 0.015}, "spin_in_its_sphere_in_HSE06": {"s": 0.006, "p": 0.008, "d": 0.001}, "isotropic_a_MHz": {"HSE06": -61.1, "DD-PBE0": -61.1, "r²SCAN": -63.6, "PBEsol": -64.2}, "axial_b_MHz": {"HSE06": -2.97, "DD-PBE0": -2.98, "r²SCAN": -3.01, "PBEsol": -2.84}, "principal_values_in_HSE06_MHz": [-67.0, -58.3, -58.0], "axis_of_b_in_HSE06": "-0.16 0.62 0.76"}, {"nucleus": "²⁹Si", "count": 1, "place_Å": "0.98 0.64 2.34", "from_the_nearest_atom_with_the_most_spin_Å": 3.09, "neighbours": "4 N at 1.65 to 1.74 Å", "spin_on_each_atom": {"HSE06": 0.014, "DD-PBE0": 0.014, "r²SCAN": 0.014, "PBEsol": 0.014}, "spin_in_its_sphere_in_HSE06": {"s": 0.006, "p": 0.008, "d": 0.001}, "isotropic_a_MHz": {"HSE06": -56.3, "DD-PBE0": -56.3, "r²SCAN": -58.5, "PBEsol": -57.9}, "axial_b_MHz": {"HSE06": -2.95, "DD-PBE0": -2.96, "r²SCAN": -3.0, "PBEsol": -2.88}, "principal_values_in_HSE06_MHz": [-62.2, -53.5, -53.3], "axis_of_b_in_HSE06": "0.19 -0.58 0.79"}, {"nucleus": "¹⁴N", "count": 1, "place_Å": "-0.11 3.78 -0.72", "from_the_nearest_atom_with_the_most_spin_Å": 3.18, "neighbours": "3 Si at 1.72 to 1.76 Å", "spin_on_each_atom": {"HSE06": 0.064, "DD-PBE0": 0.064, "r²SCAN": 0.066, "PBEsol": 0.062}, "spin_in_its_sphere_in_HSE06": {"s": 0.01, "p": 0.02}, "isotropic_a_MHz": {"HSE06": 34.1, "DD-PBE0": 34.3, "r²SCAN": 37.6, "PBEsol": 32.2}, "core's_part_of_a_in_HSE06_MHz": -0.97, "axial_b_MHz": {"HSE06": 1.81, "DD-PBE0": 1.82, "r²SCAN": 1.94, "PBEsol": 1.74}, "principal_values_in_HSE06_MHz": [37.7, 32.4, 32.2], "axis_of_b_in_HSE06": "-0.57 0.82 0.00", "quadrupole_coupling_eQVzz/h_MHz": {"HSE06": -2.09, "DD-PBE0": -2.09, "r²SCAN": -2.01, "PBEsol": -1.94}, "η_in_HSE06": 0.25}, {"nucleus": "²⁹Si", "count": 1, "place_Å": "0.77 3.34 0.73", "from_the_nearest_atom_with_the_most_spin_Å": 2.89, "neighbours": "4 N at 1.68 to 1.78 Å", "spin_on_each_atom": {"HSE06": 0.111, "DD-PBE0": 0.111, "r²SCAN": 0.111, "PBEsol": 0.107}, "spin_in_its_sphere_in_HSE06": {"p": 0.015, "d": 0.02}, "isotropic_a_MHz": {"HSE06": 1.79, "DD-PBE0": 1.95, "r²SCAN": 0.14, "PBEsol": -4.43}, "axial_b_MHz": {"HSE06": -6.75, "DD-PBE0": -6.75, "r²SCAN": -6.97, "PBEsol": -7.16}, "principal_values_in_HSE06_MHz": [-11.7, 8.69, 8.38], "axis_of_b_in_HSE06": "-0.43 0.35 0.83"}, {"nucleus": "²⁹Si", "count": 1, "place_Å": "0.77 3.35 -2.18", "from_the_nearest_atom_with_the_most_spin_Å": 2.89, "neighbours": "4 N at 1.68 to 1.78 Å", "spin_on_each_atom": {"HSE06": 0.108, "DD-PBE0": 0.108, "r²SCAN": 0.108, "PBEsol": 0.104}, "spin_in_its_sphere_in_HSE06": {"p": 0.015, "d": 0.02}, "isotropic_a_MHz": {"HSE06": 1.47, "DD-PBE0": 1.64, "r²SCAN": 0.06, "PBEsol": -4.76}, "axial_b_MHz": {"HSE06": -6.47, "DD-PBE0": -6.48, "r²SCAN": -6.67, "PBEsol": -6.87}, "principal_values_in_HSE06_MHz": [-11.5, 8.13, 7.76], "axis_of_b_in_HSE06": "0.42 -0.35 0.84"}], "agreement_between_methods": {"about": "Each is against HSE06. The overlap is 1 − Σ|s − s′|/Σ(|s| + |s′|) over all atoms, and is 1 where their spins are the same. The counts and the mean are over the shells above that have a principal value of 5 MHz or more in HSE06, and the mean is of the changes' sizes, in the principal value whose axis lies nearest to that of HSE06's largest. DD-PBE0 has nearly HSE06's share of exact exchange in this host, so their agreement is little test.", "DD-PBE0": {"overlap_of_the_atoms'_spins": 1.0, "shells_with_the_same_sign_of_a": "7 of 7", "same_strongest_shell": true, "mean_change_in_the_largest_principal_value_percent": 1}, "r²SCAN": {"overlap_of_the_atoms'_spins": 0.99, "shells_with_the_same_sign_of_a": "7 of 7", "same_strongest_shell": true, "mean_change_in_the_largest_principal_value_percent": 9}, "PBEsol": {"overlap_of_the_atoms'_spins": 0.95, "shells_with_the_same_sign_of_a": "5 of 7", "same_strongest_shell": true, "mean_change_in_the_largest_principal_value_percent": 21}}, "host_crystal": {"space_group": "P6_3/m", "primitive_cell_Å": ["0.0000 0.0000 -2.9061", "3.8027 -6.5865 0.0000", "-7.6055 0.0000 0.0000"], "supercell_matrix": [[0, 2, 1], [0, 1, -1], [-4, -1, 0]], "nearest_image_Å": 13.2}, "run_times": ["a rough start in PBEsol or PBEsol+U, an HSE06 relaxation, and the couplings in HSE06 and then in the three other methods, in VASP (168 atoms): 5,580 s on 16 vCPUs (AMD EPYC)."]}